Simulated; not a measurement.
{"formula": "Sr2P6O17", "space_group": "P2_1", "property": "point defect", "of": {"defect": "Ba on Sr's site", "site": ["Sr", "2a", 0.2155, 0.7143, 0.6716]}, "method": {"name": "r²SCAN supercell at one k-point, searched from several starting structures in PBEsol, corrected for its size, and set against HSE06's band edges", "program": "VASP 6.6.1, with our DFT code for the band edges and the permittivity, and pydefect 0.10.1 for the correction"}, "notes": ["An electron that might trap itself beside it wasn't sought. Only the nearest neighbours are listed, so longer bonds may be left out.", "The remaining notes are on the crystal's structure and ground state.", "The gap in r²SCAN is typically 20 to 30% too narrow, by our tests."], "caution": "Some of these results are doubtful; see the notes after them.", "values": {"stable_charges": null, "transition_levels": null, "formation_energy_with_fermi_level_at_valence_band_top_eV": null, "formation_energy_with_fermi_level_in_mid_gap_eV": null}, "structure": {"cell": {"a": 7.189, "b": 13.318, "c": 7.204, "beta": 105.33}, "sites": [["Sr", "2a", 0.19, 0, 0.3784], ["Sr", "2a", 0.2155, 0.7143, 0.6716], ["P", "2a", 0.0134, 0.7799, 0.1016], ["P", "2a", 0.2425, 0.4595, 0.0228], ["P", "2a", 0.2592, 0.4911, 0.4466], ["P", "2a", 0.318, 0.2695, 0.4985], ["P", "2a", 0.3243, 0.9666, 0.8817], ["P", "2a", 0.34, 0.1811, 0.8839], ["O", "2a", 0.079, 0.8212, 0.3], ["O", "2a", 0.0946, 0.552, 0.4727], ["O", "2a", 0.1238, 0.1846, 0.8908], ["O", "2a", 0.1443, 0.5239, 0.8617], ["O", "2a", 0.1464, 0.7505, 0.9882], ["O", "2a", 0.1521, 0.3537, 0.031], ["O", "2a", 0.1693, 0.1924, 0.4134], ["O", "2a", 0.2064, 0.3754, 0.4618], ["O", "2a", 0.2269, 0.979, 0.0359], ["O", "2a", 0.2553, 0.5065, 0.2223], ["O", "2a", 0.2469, 0.9033, 0.7091], ["O", "2a", 0.3517, 0.076, 0.7856], ["O", "2a", 0.3634, 0.2614, 0.7338], ["O", "2a", 0.4564, 0.5155, 0.5623], ["O", "2a", 0.455, 0.435, 0.0198], ["O", "2a", 0.479, 0.1921, 0.0709], ["O", "2a", 0.4942, 0.7748, 0.5459]], "relaxed_in": "r²SCAN", "starting_structure": "a measured one from the Crystallography Open Database"}, "ground_state": {"method": "r²SCAN", "program": "our DFT code", "energy_above_hull_meV_per_atom": 0, "magnetic_order": "none"}, "notes_on_the_results": {"notes": ["Charges from +2 to −2 were calculated, in a supercell of 100 atoms whose images lie 8.7 Å apart. There, at one mean-value k-point, away from Γ, VASP relaxed 16 defect structures with PBEsol, and then, with r²SCAN, the best at each charge that the defect held. A relaxation stops, often at its first step in the second functional, once it is predicted to gain under 4 meV more in the first or 8 meV in the second, and that gain is counted. One that runs out of steps may have up to 50 meV left. The size correction (after Kumagai and Oba) uses a static permittivity of 5.6 to 7.1 by axis. Of two sites it is on the one that is lowest at a charge of 0, by 0.08 eV in PBEsol. Its other charges were started only there, and on another site its levels may differ.", "The band edges are HSE06's, by our DFT code, 7.5 eV apart. Aligned by the mean electrostatic potential, HSE06's valence-band top lies 0.85 eV below r²SCAN's, and its conduction-band bottom 0.37 eV above r²SCAN's, whose gap is 6.26 eV with the supercell's settings. Unless it is said below, a deep level stays put while those edges move, so its depth changes by that edge's shift.", "The defect's levels aren't settled, since at a charge of +2 a run didn't finish or didn't settle.", "The study goes on without counting those runs of the defect, so none of the numbers below is settled. That leaves no calculated state at a charge of +2, though one there may be stable. It may lie far lower, so any formation energy below may be far too high, and any charge beyond those that were calculated is a guess. As the Fermi level rises through the gap, the defect's charge goes from +1 to 0. (+1/0) lies 1.24 eV above the valence-band top and 6.24 eV below the conduction-band bottom: its hole traps itself on a pair of O that were 2.58 Å apart. That comes from the closed shell's own orbital, counted from the band edge, which avoids the self-interaction that spreads such a carrier. This level moves with that edge, so HSE06's shift is no part of its depth. This study doesn't try the perfect crystal, which may trap a hole as deeply by itself.", "At a charge of 0, it has 8 O at 2.61 to 2.96 Å, where Sr had 8 O at 2.49 to 2.99 Å. At a charge of +1 the defect has the trapped hole. It is shared by two O, which close from 2.58 to 2.39 Å and hold 63% and 30% of its orbital.", "Formation energy, not settled: 0.17 eV with the Fermi level in mid-gap (−1.07 eV at the valence-band top and 0.17 eV at the conduction-band bottom), under the conditions of growth that favour the defect most, with chemical potentials, counted from the elements at 0 K, of −6.52 eV for Ba and −6.52 eV for Sr, in equilibrium with solid Ba₂P₆O₁₇ from the Materials Project. Where the energy is below zero, the defect would form until it had moved the Fermi level.", "At a charge of +1 the defect can capture an electron from the conduction-band bottom, which frees 6.24 eV. Its luminescence isn't settled, since its levels aren't, so these numbers are only for information. The atoms then move, by 3.1 amu^½ Å in mass-weighted distance, and give 1.44 eV to phonons, so the emission peaks at 4.81 eV. Of that relaxation, 0.37 eV is the correction for the cell's size, mostly for the ions' polarisation beyond it. The motion and its forces are only those within the cell. By the forces that set off that motion, the phonons' mean energy is 88 meV, and so the Huang–Rhys factor is 16. That makes the band 0.84 eV wide at half its height in the cold, and 0.86 eV at 300 K. The two states' parabolas cross 4.0 eV up, which is the classical barrier to capture without light. Any error in HSE06's gap passes into these energies.", "At a charge of +2 at least one starting structure didn't settle, or rearranged the whole cell, and is left out."], "on_the_method": {"known_error": "This sort of defect wasn't checked systematically, but donors' levels deeper than 0.1 eV were 0.4 eV from measured ones on average, and anion vacancies' 0.6 eV; formation energies were 0.5 eV off for Schottky and Frenkel pairs, nearly all in halides, and a like calculation of neutral oxygen vacancies was 0.8 eV off."}}, "run_times": {"this_property": ["Our DFT code, r²SCAN single point (50 atoms, 20 k-points): 15 s on 16 vCPUs (AMD EPYC).", "Our DFT code, HSE06 single point with band energies (50 atoms, 12 k-points, bands at 1 k-point): 4.1 min on 32 vCPUs (AMD EPYC).", "Our DFT code, r²SCAN single point with band energies (50 atoms, 32 k-points, bands at 4 k-points): 25 s on 16 vCPUs (AMD EPYC).", "Our DFT code, r²SCAN DFPT Γ-point phonons, permittivity and Born charges with their ground state (50 atoms, 20 k-points, further k-points of its own for the field's response): 7.2 min on 16 vCPUs (AMD EPYC).", "pydefect, finite-size charge corrections, 18 runs: 2 to 4 s each on 4 vCPUs (AMD EPYC), summing to 49 s.", "Its runs, timed or not, include those on the perfect crystal, and any on an element, but not those behind its hull of competing phases."]}}